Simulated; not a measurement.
{"step": "CHOH* → CH* + OH*", "face": "Mo₃Si(110)", "about": "Part of a network of reactions for the thermal atomic layer deposition of Mo3Si on itself. The slab was cut from the crystal at rev-vdW-DF2's lattice (a = 4.891 Å), and is 6.7 Å thick, with its lowest 44% of atoms held and Si outermost. In rev-vdW-DF2 it had the lowest surface energy of 15 endings of 5 low-index faces that aren't polar, each in its smallest cell, at chemical potentials midway between those of the film's equilibria with its two neighbouring solids. In rev-vdW-DF2's tests of this slab with Cl, CO and an adatom, a finer k-mesh than the energies' moved an energy of adsorption by up to 0.008 eV (0.5%), a wider cell (where the site was the same) by 0.005 eV (0.3%), and more held layers by 0.05 eV (3.1%), where the percentages are of those energies' mean size.", "method": "Plane-wave PAW DFT in our DFT code. rev-vdW-DF2 made the structures and vibrations, from starts that learned potentials proposed, and r²SCAN+rVV10, optB88-vdW and RPBE are single points on those structures. optB88-vdW is close kin to rev-vdW-DF2, so their agreement shows little, and RPBE has no dispersion, so it binds large fragments too weakly. A star marks what is adsorbed. Each fragment is alone in its cell on a clean face, where a film that grows is crowded and rough. Energies are electronic, with no zero-point energy unless they say so. The slab is Mo48Si24, with its lowest 32 atoms held, in a cell of 1.35 nm² by 22.5 Å, with a dipole correction. Its k-mesh is 2×2 shifted for structures and 3×3 shifted for energies, which are extrapolated from a Gaussian smearing of 0.2 eV. Each energy had a search for lower electronic states. rev-vdW-DF2's also tested for a magnet, and the other methods have spin only where it found one. Wavenumbers are with the slab held still, so by the reduced mass the stretch of a bond to one of its atoms is too low, by up to about half where that atom is much the lighter. Reactants and products are each at their lowest found, and apart, from runs that aren't among those timed here. Atoms count as bonded within 1.22 times the sum of their covalent radii plus 0.1 Å, and hollows of different stacking aren't told apart.", "search": "The learned potential PET-MAD began 18 scans and 40 guesses with the bonds half made, and refined the lowest, which it also tried at 24 other places. Another learned potential climbed from 32 copies of the lowest tops. DFT tried 3 of the lowest paths, and a lower one may exist. Moves between sites and conformers are taken to be faster than the step. One calculator jumped between all these structures, which is the likely cause of any warning on its trajectory's energy.", "known_errors": ["Against 15 barriers of small molecules on Ru, Rh, Ir and NiAl, derived from measurements (three are those of functionals that match molecular beams, one of them RPBE), the mean absolute error was 0.41 eV (46% of the mean size) in rev-vdW-DF2, 0.50 (55%) in r²SCAN+rVV10, 0.35 (39%) in optB88-vdW and 0.16 (18%) in RPBE. On average rev-vdW-DF2 put the 7 from the gas 0.56 eV (77%) too low, the 5 splittings on the surface 0.29 eV (31%) too low and the 3 recombinations 0.28 eV (22%) too high. In rev-vdW-DF2, 29 differences between them of over 0.2 eV (0.87 on average) were 58% off, and 86% had the right sign. So rev-vdW-DF2 missed our pass mark (0.2 eV and 25%, with differences under 50% off and 85% right in sign). RPBE met it. Trends between faces are barely tested. No measured case had a halogen, a precursor or a large ligand, or was on Mo or a silicide.", "A random 162 steps were searched again on PET-MAD alone, about three times as hard and from another seed. In rev-vdW-DF2 its top was over 0.1 eV lower (about 14% of a typical barrier) in 24, and that much higher in 11. Only 10 of the lower ones were converged saddles that lead to the products, and those were at most 0.5 eV lower.", "As a test of the program alone, VASP made r²SCAN+rVV10 single points on the same structures for 1099 steps of smaller fragments without spin. Its barriers differed from our DFT code's by a mean 0.004 eV (0.6% of their mean size), and by at most 0.03."], "outcome": "The top is a saddle that was converged on DFT's forces, with a negative curvature along its mode. DFT relaxations from its two sides gave the structures before and after it. Those could stop at 0.05 eV/Å, so either may be a shelf and no true minimum.", "top_above_the_reactants_eV": {"rev-vdW-DF2": 0.41, "r²SCAN+rVV10": 0.48, "optB88-vdW": 0.38, "RPBE": 0.4, "range": "0.10 eV, 24% of their mean size (0.10 eV without RPBE)"}, "reaction_energy_eV": {"rev-vdW-DF2": -0.97, "r²SCAN+rVV10": -0.97, "optB88-vdW": -0.98, "RPBE": -1.09, "range": "0.12 eV, 12% of their mean size (0.01 eV without RPBE)", "signs": "agree"}, "rates": {"about": "By transition-state theory, at kT/h over the highest in free energy of the top and the two sides, with no tunnelling, diffusion or count of equivalent paths. Where two fragments meet, a constant is per site, and is to be multiplied by both coverages. The adsorbate's atoms vibrate harmonically on a rigid slab, with imaginary modes and those under 50 cm⁻¹ raised to that, which understates the entropy of what is loosely bound.", "°C": [200, 300, 400], "forward": {"rev-vdW-DF2_zero_point_change_to_the_top_eV": -0.08, "rev-vdW-DF2_prefactor_over_the_top_at_300_°C_per_s": "1.4e+13", "log10_rate_constant_per_s": {"rev-vdW-DF2": [9.5, 10.2, 10.7], "r²SCAN+rVV10": [8.8, 9.6, 10.2], "optB88-vdW": [9.8, 10.5, 10.9], "RPBE": [9.6, 10.3, 10.8], "range": [1.0, 0.9, 0.7], "range_without_RPBE": [1.0, 0.9, 0.7]}}, "backward": {"rev-vdW-DF2_zero_point_change_to_the_top_eV": 0.02, "rev-vdW-DF2_prefactor_over_the_top_at_300_°C_per_s": "1.1e+12", "log10_rate_constant_per_s": {"rev-vdW-DF2": [-2.8, -0.2, 1.6], "r²SCAN+rVV10": [-3.6, -0.9, 1.0], "optB88-vdW": [-2.6, -0.1, 1.7], "RPBE": [-4.0, -1.2, 0.7], "range": [1.4, 1.1, 1.0], "range_without_RPBE": [1.0, 0.8, 0.7]}}}, "in_rev-vdW-DF2": {"apart": {"CHOH*": "C to 1 Mo and 1 Si; O to 1 Mo", "CH*": "C to 2 Mo and 1 Si", "OH*": "O to 1 Si"}, "along_the_path": {"before": {"eV_against_the_top_on_the_structures_mesh": -0.39, "parting_C1–O3_Å": 1.49, "bonded": "C to 1 Mo and 1 Si; O to 1 Mo"}, "top": {"eV_against_the_top_on_the_structures_mesh": 0.0, "parting_C1–O3_Å": 1.97, "bonded": "C to 1 Mo and 1 Si; O to 1 Mo"}, "after": {"eV_against_the_top_on_the_structures_mesh": -0.91, "parting_C1–O3_Å": 3.63, "bonded": "C to 2 Mo and 1 Si; O to 1 Mo"}}, "at_the_top": {"bonds_to_the_slab_Å": {"C1–Si(s)": [1.86], "C1–Mo(s)": [2.1], "O3–Mo(s)": [2.09]}, "own_bonds_Å": {"C1–H2": 1.09, "O3–H4": 0.98}, "bader_charge_e": -1.31, "bader_charges_e": {"C1": -0.93, "H2": 0.1, "O3": -1.01, "H4": 0.54}, "work_function_eV": {"clean": 4.7, "with_it": 4.58}, "d_band_centre_of_the_bonded_atoms_when_clean_eV": -0.28, "largest_move_of_a_slab_atom_Å": 0.18, "wavenumbers_cm-1": "382i 165 199 407 440 557 642 682 708 913 3060 3599", "structure_Å": "C1 0.00 0.00 1.15; H2 -0.18 0.18 2.21; O3 1.15 -1.54 1.59; H4 1.97 -1.20 2.00; Mo(s) 0.54 1.22 -0.47; Si(s) -1.16 -0.90 0.01; Mo(s) 1.36 -1.77 -0.48"}}, "run_times": ["a search for a fragment's poses with the learned potential PET-MAD (76 atoms): 236 s on 16 vCPUs (AMD EPYC).", "a search for a step's saddles with the learned potential PET-MAD (76 atoms): 1,679 s on 16 vCPUs (AMD EPYC).", "rev-vdW-DF2 search for a saddle and its ends in our DFT code, with the learned potential PET-MAD choosing the steps (76 atoms): 911 s on 16 vCPUs (AMD EPYC).", "rev-vdW-DF2 relaxation of a slab in our DFT code (72 atoms): 31 s on 16 vCPUs (AMD EPYC).", "rev-vdW-DF2 single point on a slab in our DFT code, with a search for lower electronic states, 3 runs (72 to 76 atoms): 19 to 486 s each on 16 vCPUs (AMD EPYC).", "r²SCAN+rVV10 single point on a slab in our DFT code, with a search for lower electronic states, 2 runs (72 to 76 atoms): 95 to 208 s each on 16 vCPUs (AMD EPYC).", "optB88-vdW single point on a slab in our DFT code, with a search for lower electronic states, 2 runs (72 to 76 atoms): 30 to 99 s each on 16 vCPUs (AMD EPYC).", "RPBE single point on a slab in our DFT code, with a search for lower electronic states, 2 runs (72 to 76 atoms): 39 to 73 s each on 16 vCPUs (AMD EPYC).", "searches for saddles and their ends with a learned potential, and not DFT (76 atoms): 22 s on one shared H100.", "rev-vdW-DF2 force constants of an adsorbate by finite differences in our DFT code (76 atoms): 510 s on 16 vCPUs (Intel Xeon)."]}